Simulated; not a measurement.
{"formula": "Rb2LuSi4O10F", "space_group": "P2_1/m", "property": "effective masses", "method": {"name": "r²SCAN without spin–orbit coupling or phonons, as the bare bands' conductivity masses, averaged over each edge's carriers at 300 K", "program": "The DFT code and BoltzTraP2 26.3.1", "known_error": "We have no test on bands as narrow as its holes', whose masses depend strongly on the functional, and whose real carriers often hop as small polarons, while in our tests the electrons' masses of 12 semiconductors were 8% off HSE06's."}, "notes": ["A carrier's mass is the harmonic mean over directions.", "The distance to the next band is the least at one k-point, among the states within 0.1 eV of the edge.", "A density-of-states mass gives the effective density of states at 300 K, and can lie under the conductivity mass where a band isn't parabolic.", "Spin–orbit coupling on its heavy atoms can change the masses markedly.", "r²SCAN puts lutetium's filled 4f level too high, so it may form the valence top here or mix into it, where a real crystal's doesn't.", "Values are capped at 50 mₑ. A heavier mass is only rough, and the interpolation's noise can make it far too light.", "Coordinates of k are in the reciprocal axes of the conventional cell.", "The remaining notes are on the crystal's structure and ground state.", "The gap in r²SCAN is typically 20 to 30% too narrow, by our tests."], "structure": {"cell": {"a": 11.683, "b": 8.537, "c": 11.854, "beta": 111.74}, "sites": [["Rb", "2e", 0.0021, 0.25, 0.4698], ["Rb", "2e", 0.0827, 0.25, 0.08], ["Rb", "2e", 0.4641, 0.25, 0.0302], ["Rb", "2e", 0.5551, 0.25, 0.4487], ["Lu", "4f", 0.2938, 0.0034, 0.7098], ["Si", "4f", 0.0172, 0.0688, 0.7542], ["Si", "4f", 0.224, 0.5675, 0.9638], ["Si", "4f", 0.2448, 0.0669, 0.3835], ["Si", "4f", 0.3866, 0.5625, 0.2281], ["O", "2e", 0.2775, 0.25, 0.3664], ["O", "2e", 0.5975, 0.25, 0.7836], ["O", "2e", 0.8183, 0.25, 0.0363], ["O", "2e", 0.9704, 0.25, 0.7466], ["O", "4f", 0.094, 0.0293, 0.8987], ["O", "4f", 0.096, 0.0335, 0.6734], ["O", "4f", 0.1054, 0.0419, 0.2831], ["O", "4f", 0.2563, 0.0239, 0.5166], ["O", "4f", 0.2734, 0.5039, 0.1044], ["O", "4f", 0.3204, 0.5394, 0.9011], ["O", "4f", 0.3418, 0.5345, 0.3424], ["O", "4f", 0.4903, 0.53, 0.7533], ["F", "2e", 0.3212, 0.25, 0.7498], ["F", "2e", 0.732, 0.25, 0.3228]], "relaxed_in": "r²SCAN", "starting_structure": "a measured one from the Crystallography Open Database"}, "values": {"electron_mass_mₑ": 0.5, "electron_masses_by_direction_mₑ": {"at 14° from c": 0.51, "across that direction": 0.49}, "electron_density_of_states_mass_mₑ": 0.49, "effective_density_of_conduction_states_at_300_K_per_cm3": 8.6e+18, "conduction_bottom_at": "Γ", "distance_to_the_next_conduction_band_eV": 1.24, "hole_mass_mₑ": 38, "hole_masses_by_direction_mₑ": {"along b": 18, "at 19° from the normal to the ab plane": "over 50", "at 19° from a": "over 50"}, "hole_density_of_states_mass_mₑ": 17, "effective_density_of_valence_states_at_300_K_per_cm3": 1.7e+21, "valence_top_at": "zone-boundary point k = (0.5, 0.5, −0.5)", "distance_to_the_next_valence_band_eV": 0.0}, "ground_state": {"method": "r²SCAN", "program": "dft", "energy_above_hull_meV_per_atom": 0, "magnetic_order": "none"}, "notes_on_the_results": {"notes": ["Holes, whose edge lies at the zone-boundary point k = (0.5, 0.5, −0.5): 17.6 mₑ along b, 57 at 19° from the normal to the ab plane and 180 at 19° from a, with a harmonic mean of 37.6. Their density-of-states mass, with all bands and valleys, is 16.9 mₑ. Two bands meet at the edge, to within 5 meV."]}, "run_times": {"this_property": ["r²SCAN single point with band energies, 5 runs (72 atoms, 12 k-points): from 68 s (bands at 106 k-points) to 8.2 min (bands at 320 k-points) on 16 vCPUs, summing to 16 min.", "BoltzTraP2, band interpolation and Boltzmann transport (72 atoms, 24 bands, 232 irreducible k-points): 6 s on 4 vCPUs (AMD EPYC).", "Together these used 4.3 vCPU-hours."]}}